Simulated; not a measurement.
{"formula": "Ba2ZnSbO6", "space_group": "R-3m", "property": "altermagnetism and spin splitting", "method": {"name": "r²SCAN", "program": "dft", "known_error": "Its classing of a given order agreed with a second analysis for all 137 antiferromagnets in our tests, so it is as sure as the calculated order and structure."}, "notes": ["These values belong to the calculated collinear order, which may well not be the real one, and another order would have others.", "The values leave out spin–orbit coupling.", "The remaining notes are on the crystal's structure and ground state.", "By the formula's charges, its anions' p bands have holes, which r²SCAN tends to spread too far. A real crystal would probably trap those, on single anions or between two, and so have a wider gap.", "r²SCAN can choose the wrong magnetic order, or give one to a crystal that really has none."], "caution": "The crystal's structure or ground state is in some doubt; see the notes after the results.", "values": {"is_altermagnet": false, "largest_spin_moment_within_a_sphere_μB": 0.24}, "structure": {"cell": {"a": 5.829, "c": 29.411}, "sites": [["Ba", "6c", 0, 0, 0.1258], ["Ba", "6c", 0, 0, 0.291], ["Zn", "3a", 0, 0, 0], ["Zn", "3b", 0, 0, 0.5], ["Sb", "6c", 0, 0, 0.4091], ["O", "18h", 0.1509, 0.8491, 0.4558], ["O", "18h", 0.1645, 0.8355, 0.6249]], "relaxed_in": "r²SCAN", "starting_structure": "a calculated one from the Alexandria database"}, "ground_state": {"method": "r²SCAN", "program": "dft", "energy_above_hull_meV_per_atom": 80, "magnetic_order": "antiferromagnetic"}, "notes_on_the_results": {"notes": ["In the calculated order, spins are opposed in 2/3 of the Zn2–Zn2 pairs at 5.83 Å. An element's sites are numbered as they come in the structure. The real crystal's pattern can be another.", "It isn't an altermagnet, since a translation takes one spin's atoms to the other's, which makes the two spins' bands the same at every k-point. None of the orders that were searched is one.", "The remaining notes are on the crystal's structure and ground state.", "The ground state's band edges weren't searched for again with spin–orbit coupling, so its gap with that may be too wide."]}}